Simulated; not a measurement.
{"formula": "BaAl4Se7", "space_group": "Pmn2_1", "property": "electric field gradients and quadrupole couplings", "method": {"name": "r²SCAN+rVV10", "program": "dft", "known_error": "In our tests on 74 crystals, 83 quadrupole couplings of various elements lay typically 10% from the measured ones, and within 25% four times in five, though small ones can be far off."}, "notes": ["The gradients are for atoms at rest. Vzz is the tensor's principal value of largest size. A coupling is the size of eQVzz/h, for the isotope's tabulated quadrupole moment Q (Stone, IAEA, INDC(NDS)-0833, 2021). A site's number counts its element's sites in the structure's order.", "The remaining notes are on the crystal's structure and ground state.", "The gap in r²SCAN+rVV10 is typically 20 to 30% too narrow, by our tests."], "structure": {"cell": {"a": 15.454, "b": 6.515, "c": 6.191}, "sites": [["Ba", "2a", 0, 0.1526, 0], ["Al", "4b", 0.1199, 0.6695, 0.3723], ["Al", "4b", 0.2485, 0.1845, 0.3896], ["Se", "2a", 0, 0.8634, 0.4939], ["Se", "4b", 0.1138, 0.3234, 0.4862], ["Se", "4b", 0.1152, 0.6887, 0.9894], ["Se", "4b", 0.2452, 0.1744, 0.9951]], "relaxed_in": "r²SCAN+rVV10", "starting_structure": "a calculated one from the Alexandria database"}, "values": {"sites": {"Ba": {"Vzz_1e21_V_per_m2": 3.28, "asymmetry": 0.29, "isotope": "137Ba", "quadrupole_coupling_size_MHz": 18.7, "highest_NQR_line_MHz": 9.49}, "Al1": {"Vzz_1e21_V_per_m2": 1.44, "asymmetry": 0.35, "Vzz_axis": "towards a neighbouring Se", "isotope": "27Al", "quadrupole_coupling_size_MHz": 5.1, "highest_NQR_line_MHz": 1.49}, "Al2": {"Vzz_1e21_V_per_m2": -2.21, "asymmetry": 0.49, "Vzz_axis": "at 26° to its shortest bond (to Se)", "isotope": "27Al", "quadrupole_coupling_size_MHz": 7.83, "highest_NQR_line_MHz": 2.25}, "Se1": {"Vzz_1e21_V_per_m2": -17.0, "asymmetry": 0.62}, "Se2": {"Vzz_1e21_V_per_m2": -15.3, "asymmetry": 0.64}, "Se3": {"Vzz_1e21_V_per_m2": -14.4, "asymmetry": 0.71}, "Se4": {"Vzz_1e21_V_per_m2": -12.0, "asymmetry": 0.1}}}, "ground_state": {"method": "r²SCAN+rVV10", "program": "dft", "energy_above_hull_meV_per_atom": 12, "magnetic_order": "none"}, "notes_on_the_results": {"notes": ["By Löwdin's projections, Al1's p orbital along the axis of Vzz holds 0.53 electrons, and the two across it 0.57 each on average; Al2's p orbital along the axis of Vzz holds 0.60 electrons, and the two across it 0.53 each on average. These counts move charge from anions to cations, so they compare only between sites with like neighbours, and to about 0.03 electron. In our tests an imbalance of under 0.2 electron followed the gradient poorly."]}, "run_times": {"this_property": ["r²SCAN+rVV10 single point with electric field gradients (24 atoms, 60 k-points): 53 s on 16 vCPUs (Intel Xeon).", "r²SCAN+rVV10 single point (24 atoms, 60 k-points): 24 s on 16 vCPUs (AMD EPYC).", "Together these used 21 vCPU-minutes."]}}